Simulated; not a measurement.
{"formula": "AgMgO2", "space_group": "Cmmm", "property": "surface energy and work function", "of": {"face": "(0 1 0)", "terminations": ["O, with 2 Mg at 0.70 Å beneath it as cut", "O, with 2 Ag at 1.33 Å beneath it as cut"]}, "method": {"name": "r²SCAN on a slab", "program": "dft", "known_error": "In our r²SCAN tests, work functions were 0.2 eV too low on average and up to 0.7 (37 faces of 16 crystals), and five elements' mean surface energies within 21% of measurement; compounds' are untested."}, "notes": ["The surface stress is rough: in our test on one face of a metal, it went from 0.8 to 1.9 N/m with the mesh and the thickness.", "The cut breaks 12.0 Mg–O (2.05 Å) and 6.0 Ag–O (2.13 Å) bonds per nm², for the two new faces together.", "The slab's two sides differ, so its energy and stress are their means, and any pair of numbers is in the order of the terminations.", "The slab is bare and stoichiometric. A learned potential (PET-OMat) chose its cut and starting positions, from which r²SCAN relaxed it, with its middle held. A reconstruction may have been missed, and no other thickness was tried."], "caution": "Some of these results are doubtful; see the notes after them.", "values": {"mean_surface_energy_J_per_m2": 1.22, "work_function_eV": [5.08, 6.02], "mean_tensile_surface_stress_averaged_over_directions_N_per_m": 1.7, "outer_atoms_move_out_from_slab_middle_A": [{"O": -0.15}, {"O": -0.31}]}, "structure": {"cell": {"a": 5.563, "b": 11.341, "c": 2.995}, "sites": [["Ag", "2a", 0, 0, 0], ["Ag", "2b", 0.5, 0, 0], ["Mg", "4f", 0.25, 0.25, 0.5], ["O", "4i", 0, 0.1879, 0], ["O", "4j", 0, 0.383, 0.5]], "relaxed_in": "r²SCAN", "starting_structure": "a calculated one from the Alexandria database", "slab": {"atoms": 24, "thickness_A": 17.0, "surface_cell": {"a": 2.99, "b": 5.56, "gamma": 90.0}}}, "ground_state": {"method": "r²SCAN", "program": "dft", "energy_above_hull_meV_per_atom": 75, "magnetic_order": "none"}, "notes_on_the_results": {"notes": ["Relaxing forms new Ag–O bonds of 2.17 Å in place of severed ones.", "It moves Ag atoms by up to 1.6 Å, so the values are of a face that has rearranged, and may no longer end as it was cut.", "The remaining notes are on the crystal's structure and ground state.", "The ground state's bands, in r²SCAN, touch or overlap only slightly, and that functional can close a real gap."]}, "run_times": {"this_property": ["The learned potential PET-OMat, first guess at the structure, which DFT may not use (8 atoms): 15 s on 4 vCPUs (Intel Xeon).", "The learned potential PET-OMat, screening and relaxations of candidate slabs, 3 runs (at most 112 atoms): from 98 s (1 face) to 8.6 min (13 faces) on 16 vCPUs (AMD EPYC), summing to 13 min.", "r²SCAN relaxation in a fixed cell, 3 runs (cell with vacuum): from 55 s (24 atoms, 91 k-points, 7 steps) to 62 s (24 atoms, 78 k-points, 6 steps) on 16 vCPUs, summing to 2.9 min.", "r²SCAN single point, 6 runs: from 9 s (8 atoms, 2,223 k-points) to 75 s (64 atoms, 60 k-points, cell with vacuum) on 16 vCPUs, summing to 3.8 min.", "r²SCAN single point with band energies (64 atoms, 60 k-points, bands at 18 k-points, cell with vacuum): 1.8 min on 16 vCPUs (AMD EPYC).", "Together these used 5.7 vCPU-hours.", "These runs were for 3 cuts of its faces together."]}}